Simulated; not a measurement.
{"formula": "Co3RuAl4", "space_group": "P4/mmm", "property": "magnetic ordering temperature, exchange couplings and magnons", "method": {"name": "r²SCAN linear response, with a classical Monte Carlo", "program": "The DFT code and UppASD 6.0.2"}, "notes": ["The spins are turned slightly, with all the electrons free to relax, and the energy is mapped on E = −Σ J e·e over pairs of unit vectors, so a positive J favours parallel spins.", "The model leaves out anisotropy, which can hold a collinear order against a small gain.", "The Curie–Weiss temperature is much rougher than an ordering temperature, and can have the wrong sign where couplings compete.", "A coupling's neighbours are the number of such pairs that an atom of its first site has, on average.", "An element's sites are numbered as they come in the structure.", "The remaining notes are on the crystal's structure and ground state.", "r²SCAN puts the magnetic metals Cr, Fe and Co too low in energy beside many of their compounds, so one that has been made can seem unstable, most of all where that element is among its competing phases.", "r²SCAN can give a metal moments that are too large, or that the real one lacks, and can choose the wrong order."], "caution": "Some of these results are doubtful; see the notes after them.", "values": {"neel_temperature_K": null, "mean_field_temperature_K": null, "curie_weiss_temperature_K": -306, "model_keeps_the_order": false, "magnon_bandwidth_meV": null, "mean_spins_with_what_they_induce_μB": {"Co1": 0.45, "Co2": 0.37}, "chief_couplings": [{"pair": "Co1–Co2", "distance_Å": 2.78, "neighbours": 2, "spins": "opposed", "J_meV": -5.38}, {"pair": "Co1–Co2", "distance_Å": 4.01, "neighbours": 4, "spins": "opposed", "J_meV": -5.43}, {"pair": "Co1–Co2", "distance_Å": 4.01, "neighbours": 4, "spins": "parallel", "J_meV": -1.83}, {"pair": "Co1–Co2", "distance_Å": 8.66, "neighbours": 2, "spins": "opposed", "J_meV": -3.41}, {"pair": "Co1–Co1", "distance_Å": 2.89, "neighbours": 2, "spins": "opposed", "J_meV": -5.19}, {"pair": "Co1–Co1", "distance_Å": 2.89, "neighbours": 2, "spins": "parallel", "J_meV": -2.0}, {"pair": "Co1–Co1", "distance_Å": 4.08, "neighbours": 4, "spins": "opposed", "J_meV": -7.68}, {"pair": "Co1–Co1", "distance_Å": 5.77, "neighbours": 2, "spins": "parallel", "J_meV": 7.32}, {"pair": "Co1–Co1", "distance_Å": 5.77, "neighbours": 2, "spins": "parallel", "J_meV": -0.77}, {"pair": "Co2–Co2", "distance_Å": 2.89, "neighbours": 2, "spins": "opposed", "J_meV": -2.88}, {"pair": "Co2–Co2", "distance_Å": 2.89, "neighbours": 2, "spins": "parallel", "J_meV": 1.52}, {"pair": "Co2–Co2", "distance_Å": 4.08, "neighbours": 4, "spins": "opposed", "J_meV": -5.59}]}, "structure": {"cell": {"a": 2.887, "c": 11.433}, "sites": [["Co", "1a", 0, 0, 0], ["Co", "2g", 0, 0, 0.2428], ["Ru", "1b", 0, 0, 0.5], ["Al", "2h", 0.5, 0.5, 0.1227], ["Al", "2h", 0.5, 0.5, 0.3679]], "relaxed_in": "r²SCAN", "starting_structure": "a calculated one from the Alexandria database"}, "ground_state": {"method": "r²SCAN", "program": "dft", "energy_above_hull_meV_per_atom": 16, "magnetic_order": "antiferromagnetic"}, "notes_on_the_results": {"notes": ["In this calculation it is a metal.", "All of one atom's couplings add up to: Co1 +77.9, Co2 +52.6 meV. In such a sum each counts as positive where it favours this order. The model fades them out between 12 and 24 Å, and each sum is of the faded ones, though the chief couplings are given whole. Pairs that the crystal's symmetry relates have different couplings in this order, which no Heisenberg model on a rigid lattice would give. One cause may be that the order strains the cell, so that the pairs' lengths differ from those listed by up to 0.03 Å. The couplings are therefore averaged, and then add up to: Co1 +58.6, Co2 +33.7 meV. In the model, parallel spins lie 59 meV per spin above this order, with the structure held.", "Cooled in UppASD, the model ends in a spiral or canted state, 1.5 meV per spin below this order. That gain is 6.5% of the cooled state's energy. In that state the Co2–Co2 pairs at 5.88 Å that are parallel in this order have a mean cosine of −0.65, and the Co1–Co2 pairs at 8.66 Å that are opposed in this order have a mean cosine of +0.17. That is for the averaged couplings. With those that were calculated, a small turn lowers this order's energy.", "In a classical Monte Carlo (UppASD) the cooled state orders at 114 K, against 188 K in mean field. Since that state isn't the collinear order that was calculated, neither of its temperatures is given as a value. Couplings from small turns may not hold so far from the calculated order, so they suggest only that turning some spins would lower it. Moments this small change their size as they turn, which the model leaves out, so the temperatures may be wrong by a factor of two or more.", "The response is on a k-mesh of 576 points, with a smearing of 0.1 eV.", "A metal's distant couplings converge slowly. In our test on 142 metals of up to 16 atoms, by the force theorem, a k-mesh 1.5 times as fine, with the couplings faded out by 36 Å, changed the mean-field temperature by a median 1%. It changed those stiffnesses and magnon speeds that we would give as values by a median 3%, and one in ten by over 14%, and it reversed the order's stability against small turns in 9 of the metals.", "The remaining notes are on the crystal's structure and ground state.", "In its magnetic order, a distortion strains the crystal by up to 0.9%, which is averaged out in the structure that is given."]}, "run_times": {"this_property": ["r²SCAN single point (16 atoms, 80 k-points, spin-polarised, light settings): 12 s on 4 vCPUs (AMD EPYC).", "r²SCAN single point with exchange couplings (16 atoms, 576 k-points, spin-polarised): 13 min on 16 vCPUs (Intel Xeon).", "UppASD, classical Heisenberg Monte Carlo temperature scan with the model's ground state (6 spins and 5,508 couplings per cell, supercells of some thousands of spins): 13 min on 4 vCPUs (AMD EPYC).", "Together these used 4.4 vCPU-hours."]}}